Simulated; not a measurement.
{"formula": "Ra2Ca2P2O", "space_group": "I4/mmm", "property": "refractive index and optical absorption", "method": {"name": "r²SCAN+rVV10 by independent particles, moved to HSE06's gap, without excitons, local fields, phonons or spin–orbit coupling", "program": "dft", "known_error": "In our tests on 54 crystals with direct gaps over 1.2 eV, it missed the refractive index measured below the gap by 3% on average, while Abbe numbers were about a quarter too high, and absorption near the edge was often only half the measured."}, "notes": ["The onsets share the error of HSE06's gap. In our tests on 150 semiconductors to which it gave 1 to 4 eV, HSE06 missed the measured gap by 0.3 eV on average, and was up to about 1 eV too narrow in ionic ones.", "Coordinates of k are in the reciprocal axes of the conventional cell.", "The remaining notes are on the crystal's structure and ground state.", "Nearly all the compounds of Ra from which the hull is built are copies of like elements' compounds, so a missing competing phase is likelier than usual."], "caution": "Some of these results are doubtful; see the notes after them.", "values": {"refractive_index_at_long_wavelengths": 2.66, "electronic_permittivity": 7.09, "refractive_index_at_589_nm": 2.88, "refractive_index_at_589_nm_by_polarisation": {"across c": 2.89, "along c": 2.86}, "birefringence_at_long_wavelengths": 0.176, "birefringence_at_589_nm": 0.028, "abbe_number": null, "onset_of_direct_absorption_at_1_per_μm_eV": 1.2, "onset_above_band_gap_eV": 0.03, "onset_of_direct_absorption_at_10_per_μm_eV": 2.8, "direct_absorption_at_589_nm_per_μm": 4.0, "efficiency_of_an_ideal_solar_cell_0.5_μm_thick_by_direct_absorption_percent": 31.2}, "structure": {"cell": {"a": 4.671, "c": 17.073}, "sites": [["Ra", "4e", 0, 0, 0.1705], ["Ca", "4c", 0, 0.5, 0], ["P", "4e", 0, 0, 0.3799], ["O", "2a", 0, 0, 0]], "relaxed_in": "r²SCAN+rVV10", "starting_structure": "a guess, made by putting other elements into another crystal's structure, with its cell estimated from like compounds, by learned potentials and a fit to DFT's volumes"}, "ground_state": {"method": "r²SCAN+rVV10", "program": "dft", "energy_above_hull_meV_per_atom": 0, "magnetic_order": "none"}, "notes_on_the_results": {"notes": ["Every transition is moved up by 0.39 eV, which makes the least direct gap 1.18 eV, as in HSE06. That is also its band gap.", "The transition across r²SCAN+rVV10's least direct gap, at the zone-boundary point k = (0, 0, 1), is allowed: its Kane energy 2|p|²/m is 1.69 eV, as a mean over polarisations (2.5 across c and 0.00 along c). That is summed over the 2 transitions within about 0.03 eV of the lowest.", "Some polarisation reaches 1 per μm at 1.19 eV, and at 1.98 eV all of them do, a spread of 0.79 eV. By axis, it is first reached at 1.19 eV across c and 1.98 eV along c.", "Up to 8 eV, the mean ε₂, smoothed by 0.1 eV, has peaks of 8.6 at 3.5 eV and 8.7 at 5.3 eV.", "Light of 589 nm lies above the direct gap, so the index there is the real part of a complex one, which we haven't tested and which can change fast with the wavelength. The mean index rises by 0.3108 from 656 to 486 nm, for an Abbe number of 6.0, which doesn't count, since the crystal absorbs at or near those wavelengths.", "Sunlight (AM1.5G) offers 41.1 mA/cm² above the band gap of 1.18 eV, of which a film 500 nm thick on a mirror, with no reflection at its front, absorbs 38.4. With only the radiative loss of a perfect absorber with that gap, a film's efficiency would be 31.2%.", "Spin–orbit coupling, which is left out, narrows the least direct gap by 0.11 eV, and may move the onsets by as much.", "The remaining notes are on the crystal's structure and ground state.", "At its size, the gap in r²SCAN+rVV10 is typically 20 to 40% too narrow, by our tests, and can be under half the real one."]}, "run_times": {"this_property": ["HSE06 single point (7 atoms, 72 k-points): 7 s on 16 vCPUs (AMD EPYC).", "r²SCAN+rVV10 single point with independent-particle optics, 2 runs (7 atoms, 243 k-points): 51 s (1 k-point for the optics, 32 empty bands) and 4.2 min (55 empty bands, k·p interpolation between the k-points) on 4 vCPUs (Intel Xeon).", "Together these used 22 vCPU-minutes."]}}